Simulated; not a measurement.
{"formula": "In2MoO4(TeO3)2", "space_group": "P2_1/c", "property": "point defect", "of": {"defect": "interstitial H"}, "method": {"name": "r²SCAN+rVV10 supercell at one k-point, searched from several starting structures in PBEsol, corrected for its size, and set against HSE06's band edges", "program": "VASP 6.6.1, with our DFT code for the band edges and the permittivity, and pydefect 0.10.1 for the correction", "known_error": "Hydrogen's levels were 0.07 eV from measured ones on average in eight semiconductors, though in wide gaps it came out deep where a shallow state is also seen; formation energies were 0.5 eV off for Schottky and Frenkel pairs, nearly all in halides, and a like calculation of neutral oxygen vacancies was 0.8 eV off."}, "notes": ["Charges from +1 to −1 were calculated, in a supercell of 120 atoms whose images lie 10.7 Å apart. There, at one mean-value k-point, away from Γ, VASP relaxed eleven defect structures with PBEsol, and then, with r²SCAN+rVV10, the best at each charge that the defect held. A relaxation stops, often at its first step in the second functional, once it is predicted to gain under 4 meV more in the first or 8 meV in the second, and that gain is counted. One that runs out of steps may have up to 50 meV left. The size correction (after Kumagai and Oba) uses a static permittivity of 11.9 to 19.5 by axis.", "The remaining notes are on the crystal's structure and ground state.", "In a wide-gap oxide of Ti, V, Nb, Ta, Mo or W, the gap in r²SCAN+rVV10 is typically 0 to 15% below the measured edge of absorption, by our tests."], "values": {"host_band_gap_eV": 3.92, "stable_charges": [1, 0, -1], "transition_levels": [{"charges": "+1/0", "above_valence_band_eV": 2.66, "below_conduction_band_eV": 1.26}, {"charges": "0/-1", "above_valence_band_eV": 3.79, "below_conduction_band_eV": 0.13}], "formation_energy_with_fermi_level_at_valence_band_top_eV": {"+1": -1.43, "0": 1.23, "-1": 5.01}, "formation_energy_with_fermi_level_in_mid_gap_eV": 0.53, "growth_for_these_energies": {"favours_the_defect": "most", "chemical_potentials_from_elements_at_0_K_eV": {"H": -0.77}, "in_equilibrium_with": ["elemental Te", "solid In₂(TeO₃)₃ from the Materials Project", "solid In(OH)₃ from the Materials Project", "solid Mo₅O₁₃(TeO₃)"]}, "unpaired_electrons": {"+1": 0, "0": 1, "-1": 0}, "capture_of_a_carrier": {"charge_before": 0, "captures": "hole", "zero_phonon_line_eV": 2.66, "relaxation_energy_eV": 0.96, "mean_phonon_energy_meV": 76, "huang_rhys_factor": 12.7, "classical_barrier_to_nonradiative_capture_eV": 0.75, "emission_peak_if_radiative_eV": 1.69, "emission_width_at_300_K_eV": 0.67}}, "structure": {"cell": {"a": 11.97, "b": 5.342, "c": 16.881, "beta": 131.83}, "sites": [["In", "4e", 0.0312, 0.2079, 0.1863], ["In", "4e", 0.1811, 0.7408, 0.1252], ["Mo", "4e", 0.3304, 0.7303, 0.3924], ["Te", "4e", 0.1879, 0.1945, 0.4657], ["Te", "4e", 0.3923, 0.2346, 0.7649], ["O", "4e", 0.0163, 0.1044, 0.9153], ["O", "4e", 0.0824, 0.0486, 0.3256], ["O", "4e", 0.1023, 0.5926, 0.9791], ["O", "4e", 0.189, 0.5306, 0.3732], ["O", "4e", 0.2067, 0.0759, 0.7186], ["O", "4e", 0.2549, 0.5686, 0.779], ["O", "4e", 0.2757, 0.0848, 0.134], ["O", "4e", 0.393, 0.5825, 0.9989], ["O", "4e", 0.3973, 0.5571, 0.2021], ["O", "4e", 0.48, 0.5783, 0.418]], "relaxed_in": "r²SCAN+rVV10", "starting_structure": "a measured one from the Crystallography Open Database"}, "ground_state": {"method": "r²SCAN+rVV10", "program": "our DFT code", "energy_above_hull_meV_per_atom": 0, "magnetic_order": "none"}, "notes_on_the_results": {"notes": ["Aligned by the mean electrostatic potential, HSE06's valence-band top lies 0.54 eV below r²SCAN+rVV10's, and its conduction-band bottom 0.32 eV above r²SCAN+rVV10's, whose gap is 3.06 eV with the supercell's settings. These values leave out spin–orbit coupling, which hardly changes the ground state's gap. Unless it is said below, a deep level stays put while those edges move, so its depth changes by that edge's shift.", "At a charge of +1, it has 2 O at 1.15 to 1.23 Å. At a charge of 0, with one unpaired electron and 82% of the atoms' spin on one Mo, it has 1 O at 0.98 Å. At a charge of −1, it has 1 Mo at 1.74 Å.", "From H₂ gas at 1000 K and 1 bar, whatever else that would form, H⁺ costs −1.50 eV with the Fermi level at the valence-band top.", "At a charge of 0 the defect can capture a hole from the valence-band top, which frees 2.66 eV. The atoms then move, by 3.4 amu^½ Å in mass-weighted distance, and give 0.96 eV to phonons, so the emission peaks at 1.69 eV. Of that relaxation, 0.23 eV is the correction for the cell's size, mostly for the ions' polarisation beyond it. The motion and its forces are only those within the cell. By the forces that set off that motion, the phonons' mean energy is 76 meV, and so the Huang–Rhys factor is 13. That makes the band 0.64 eV wide at half its height in the cold, and 0.67 eV at 300 K. The two states' parabolas cross 0.75 eV up, which is the classical barrier to capture without light. Any error in HSE06's gap passes into these energies. Stiff modes rule the phonons' mean energy, so the Huang–Rhys factor is a lower bound. The hole is taken from its band's edge, though by this method it first traps itself in this crystal, by 0.56 eV, which would lower the zero-phonon line by as much. In our tests in GaN, this method's emission peaks were 0.15 to 0.9 eV too low.", "H₂ and O₂ are taken as no richer than at 1000 K and 1 bar, and all else is at 0 K. Steam and hydrogen's other gaseous compounds are counted only as solids at 0 K, so in a crystal that hydrogen reduces easily the true formation energy is higher. With the Fermi level less than 1.43 eV above the valence-band top its energy is below zero, so it would form until it had pushed the Fermi level back.", "The level (0/−1) lies inside r²SCAN's own conduction band, and would leave the gap if it moved with that edge to HSE06's. By this method, the last electron at a charge of −1 is bound hardly more deeply, if at all, than one that traps itself in the perfect crystal, which gains 0.64 eV with its self-interaction avoided. So it may belong or pass to the host, and that charge may not be stable. Only its likeliest places were calculated, so a lower one may have been missed. Only the nearest neighbours are listed, so longer bonds may be left out. In such a compound of Mo, HSE06's gap may be too wide as well as too narrow, and the levels' depths err with it. The edges' error also passes into the formation energies of charged states, and of those with a shallow or localised carrier."]}, "run_times": {"this_property": ["Our DFT code, r²SCAN single point, 2 runs (60 atoms): 42 s (60 k-points) and 2.1 min (12 k-points) on 16 vCPUs (Intel Xeon).", "Our DFT code, r²SCAN single point with band energies, 4 runs (60 atoms): from 67 s (12 k-points, bands at 37 k-points) to 91 s (12 k-points, bands at 20 k-points) on 16 vCPUs (Intel Xeon), summing to 5.1 min.", "Our DFT code, HSE06 single point with band energies (60 atoms, 8 k-points, bands at 1 k-point): 3.9 min on 32 vCPUs (Intel Xeon).", "Our DFT code, r²SCAN DFPT Γ-point phonons, permittivity and Born charges with their ground state (60 atoms, 12 k-points, 144-point k-mesh for the field's response in a reduced basis): 2.1 h on 32 vCPUs (Intel Xeon).", "pydefect, finite-size charge corrections, 13 runs: 2 to 4 s each on 4 vCPUs (Intel Xeon), summing to 33 s.", "Its runs, timed or not, include those on the perfect crystal, and any on an element, but not those behind its hull of competing phases."]}}